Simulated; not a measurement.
{"formula": "Ti3Cu2Ga", "space_group": "P4/mmm", "property": "optical response and colour of a metal", "method": {"name": "r²SCAN", "program": "dft", "known_error": "In our tests on 21 metals, its reflectance near 633 nm missed the measured one by 4 percentage points in the median, but by 19 to 28 in copper, TiN and AuAl₂, and in an earlier test by 38 in VN."}, "notes": ["The spectrum is that of independent particles, without local fields or spin–orbit coupling. The free electrons' damping isn't calculated, but taken as 0.1 eV. The transitions between bands are smeared by 0.1 eV, and their lifetimes, which would smooth peaks and dips, are left out.", "A reflectance is a flat surface's at normal incidence, and the colour is that of its mirror reflection in daylight. They and ε are means over polarisations. The film is free-standing and has that mean ε, and the sunlight is AM1.5G. The sphere is far smaller than the wavelength, and a value for a range is a mean over photon energy.", "r²SCAN puts the filled d bands of Cu too high, so any transitions from them begin too low, in a true metal by some tenths of an eV. These are the figures of the magnetic order that is given, and can change much with that order. The plasma energy and colour can be far off if the moments are false.", "The lowest plasmon is taken as the first energy at which ε₁ rises through zero with an ε₂ under 2, or under 5 if that zero is sharp. The strongest peak of energy loss can lie far higher. Over 8 eV ε₁ often grazes zero, so the plasmon can be many eV wide, and another zero could have counted. Its energy hasn't been tested against measurement.", "The remaining notes are on the crystal's structure and ground state.", "r²SCAN can give a metal moments that are too large, or that the real one lacks, and can choose the wrong order."], "caution": "The crystal's structure or ground state is in some doubt; see the notes after the results.", "values": {"unscreened_plasma_energy_of_free_electrons_eV": 4.28, "least_unscreened_plasma_energy_over_polarisations_eV": 2.62, "polarisation_of_plasmon_and_onset": "across c", "lowest_plasmon_eV": 14.89, "interband_onset_eV": null, "reflectance_percent": {"450 nm": 49, "550 nm": 49, "633 nm": 49, "650 nm": 49}, "permittivity_at_633_nm": {"ε1": 1.4, "ε2": 16}, "interband_ε2": {"0.5 eV": 65, "0.75 eV": 42, "1 eV": 28, "1.25 eV": 26, "1.5 eV": 19, "2 eV": 16, "3 eV": 12, "5 eV": 9.6}, "colour_CIELAB": {"L*": 76, "a*": -1, "b*": 0, "C*": 1}, "sunlight_absorbed_by_an_opaque_piece_percent": 43, "daylight_through_a_10_nm_film_percent": 26, "width_of_hyperbolic_range_eV": 0.0, "absorption_of_a_small_sphere_in_water_um2_per_um3": {"400 to 700 nm": 16, "700 to 1350 nm": 6.4}, "mean_interband_ε2_from_800_to_2500_nm": 34}, "structure": {"cell": {"a": 2.793, "c": 11.297}, "sites": [["Ti", "1a", 0, 0, 0], ["Ti", "2g", 0, 0, 0.3245], ["Cu", "2h", 0.5, 0.5, 0.162], ["Ga", "1d", 0.5, 0.5, 0.5]], "relaxed_in": "r²SCAN", "starting_structure": "a calculated one from the Alexandria database"}, "ground_state": {"method": "r²SCAN", "program": "dft", "energy_above_hull_meV_per_atom": 72, "magnetic_order": "antiferromagnetic", "kind_of_order_is_decided_in_this_method": false}, "notes_on_the_results": {"notes": ["The free electrons' plasma energy is 4.28 eV (4.9 across c and 2.6 along c). The plasmon is given for light polarised across c, where the crystal conducts best. That polarisation's ε₁ first rises through zero at 1.77 eV, but with an ε₂ of 18 that is too damped to count as a plasmon. The lowest zero that is sharp, or has little loss, is the plasmon at 14.89 eV.", "Up to 8 eV, the mean ε₂ of the transitions between bands has a local peak of 13 at 5.6 eV. For light polarised across c, the ε₂ of the transitions between bands is already over 1 at 0.3 eV, the lowest energy that is looked at, so no onset is given. A clear window, in which it stays under 1 just above the plasmon, is looked for only where the plasmon lies under 5 eV.", "At 633 nm, by axis, ε is 2.3 + 17i across c and −0.53 + 14i along c.", "The absorption of a small sphere of it in water has no strong, clear peak between 0.5 and 5 eV, but rises to 47 μm² per μm³ by 5 eV. The sphere's plasmon needs ε₁ near −3.5 and a small ε₂.", "From 3.22 eV to 4.65 eV, ε₁ is negative for one polarisation and positive for another, and that is the widest of several such stretches. But to count as hyperbolic it has to be larger in size than ε₂ in both, and no such range is 0.05 eV wide. Within that stretch it comes nearest at 3.44 eV, where ε is −1.5 + 13i across c and 1.9 + 9.3i along c.", "The remaining notes are on the crystal's structure and ground state.", "The magnetic order is undecided, since the lowest states are too close to rank with confidence."]}, "run_times": {"this_property": ["r²SCAN single point with independent-particle optics (12 atoms, 648 k-points, 176 bands, k·p interpolation between the k-points, spin-polarised): 3.0 min on 16 vCPUs (AMD EPYC)."]}}